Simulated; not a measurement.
{"formula": "CaNiNb2N4", "space_group": "Cmcm", "property": "magnetic ground state among collinear orders", "method": {"name": "r²SCAN", "program": "dft", "known_error": "On metals of V to Ni other than oxides and halides in our tests, it told rightly whether a magnet has a net moment or is an antiferromagnet in 82 of 96, made strong magnets' net moments 14% too large on average, and gave moments to 13 of 22 that have no magnetic order. Its competing phases and elements may have used any of our builds. Put on one zero, their energies agreed within 0.13 meV per atom in nine of ten, but about one magnetic run in fifty ended in another state."}, "notes": ["The moments are spins alone, and a site's is that within a sphere whose radius is about 0.4 of its atom's shortest bond.", "The polarisation is averaged over about 0.1 eV."], "caution": "Some of these results are doubtful; see the notes after them.", "structure": {"cell": {"a": 3.131, "b": 10.568, "c": 10.774}, "sites": [["Ca", "4c", 0, 0.107, 0.25], ["Ni", "4c", 0, 0.8385, 0.25], ["Nb", "8f", 0, 0.3685, 0.0573], ["N", "4a", 0, 0, 0], ["N", "4c", 0, 0.4427, 0.25], ["N", "8f", 0, 0.2702, 0.6079]], "relaxed_in": "r²SCAN", "starting_structure": "a calculated one from the Alexandria database"}, "values": {"magnetic_order": "ferromagnetic", "kind_of_order_is_decided_in_this_method": false, "net_moment_μB_per_formula_unit": 0.12, "magnetisation_T": 0.016, "site_moments_μB": {"Ni": 0.09}, "spin_polarisation_at_fermi_level_percent": 6, "list_of_orders": [{"order": "parallel spins", "energy_meV_per_magnetic_atom": 0}, {"order": "no moments", "energy_meV_per_magnetic_atom": 0.6}]}, "ground_state": {"method": "r²SCAN", "program": "dft", "energy_above_hull_meV_per_atom": 53}, "notes_on_the_results": {"notes": ["By their coarse meshes of k-points, the list's energies can be several meV off.", "The magnetic order is undecided, since the lowest states are too close to rank with confidence. The values are for one of them. DFT often gives a metal weak moments that the real one lacks, so this one's may not be real.", "No state is clearly lower than this one, of those found from seven collinear starts. The list's distances and energies, per Ni, are from rougher runs with fewer k-points, on the structure relaxed from parallel spins. With the full k-points, and relaxed only where that promised a gain, the best other state lies 0.3 meV per Ni higher. One rougher run, whose opposed spins are slight within the atomic spheres, ended level with parallel spins, and isn't counted among the other states."]}}